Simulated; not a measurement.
{"series": "Ions by the loss of NHtBu from MMe(NHtBu), in the gas", "what_changes": "the central atom, M", "about": "These values are gathered from the members' own records, and the series may have further members that aren't given here. A pair of members is compared in the methods that have both. The methods disagree on it if two put it in opposite orders, each by more than any stated margin, and it's otherwise too close to tell if one is within that margin. Signs are counted likewise. A percentage is null where the mean size is within the margin. Agreement between methods doesn't show that they're right.", "quantities": [{"quantity": "the threshold at 0 K of dissociative attachment, with the electron on what is lost, in eV", "methods_and_checks": ["A threshold is the least energy that an electron has to bring for the parts at rest, with no barrier or resonance calculated, and a negative one means that the step gives out energy. Single points in PySCF, in a triple-zeta basis with diffuse functions (quadruple zeta for CCSD(T)), on ωB97X-D3(BJ) structures, with a shared spin–orbit shift and, unless the value is vertical, zero-point energy. A member may never have been made. Each ion has the lowest form that any start reached. Other isomers weren't searched for, and may lie lower. Thresholds of attachment aren't checked against measurements."], "members": [{"member": "e⁻ + ZnMe(NHtBu) → ZnMe + NHtBu⁻", "ωB97M-V": 2.64, "PBE0-D3(BJ)": 2.6, "r²SCAN-D4": 2.54, "B2GP-PLYP-D3(BJ)": 2.66}, {"member": "e⁻ + AlMe(NHtBu) → AlMe + NHtBu⁻", "ωB97M-V": 1.82, "PBE0-D3(BJ)": 2.14, "r²SCAN-D4": 2.22, "B2GP-PLYP-D3(BJ)": 2.03, "CCSD(T)": 1.89}, {"member": "e⁻ + GaMe(NHtBu) → GaMe + NHtBu⁻", "ωB97M-V": 1.06, "PBE0-D3(BJ)": 1.26, "r²SCAN-D4": 1.28, "B2GP-PLYP-D3(BJ)": 1.22, "CCSD(T)": 1.1}, {"member": "e⁻ + InMe(NHtBu) → InMe + NHtBu⁻", "ωB97M-V": 0.64, "PBE0-D3(BJ)": 0.74, "r²SCAN-D4": 0.75, "B2GP-PLYP-D3(BJ)": 0.66, "CCSD(T)": 0.59}, {"member": "e⁻ + SeMe(NHtBu) → SeMe + NHtBu⁻", "ωB97M-V": 1.52, "PBE0-D3(BJ)": 1.62, "r²SCAN-D4": 1.48, "B2GP-PLYP-D3(BJ)": 1.54, "CCSD(T)": 1.52}, {"member": "e⁻ + TeMe(NHtBu) → TeMe + NHtBu⁻", "ωB97M-V": 1.26, "PBE0-D3(BJ)": 1.36, "r²SCAN-D4": 1.2, "B2GP-PLYP-D3(BJ)": 1.3, "CCSD(T)": 1.25}], "agreement": {"margin": 0.05, "all methods": {"on_each_member's_sign": {"agree": 6, "disagree": 0}, "on_each_pair's_order": {"agree": 14, "disagree": 1}}, "PBE0-D3(BJ) against ωB97M-V": {"on_each_member's_sign": {"agree": 6, "disagree": 0}, "on_each_pair's_order": {"agree": 15, "disagree": 0}, "mean_difference": 0.13, "mean_absolute_difference_as_percent_of_the_mean_size": 9.6, "mean_absolute_difference_in_changes_between_members_as_percent_of_their_mean_size": 16.7}, "r²SCAN-D4 against ωB97M-V": {"on_each_member's_sign": {"agree": 6, "disagree": 0}, "on_each_pair's_order": {"agree": 14, "disagree": 1}, "mean_difference": 0.0883, "mean_absolute_difference_as_percent_of_the_mean_size": 10.4, "mean_absolute_difference_in_changes_between_members_as_percent_of_their_mean_size": 27.8}, "B2GP-PLYP-D3(BJ) against ωB97M-V": {"on_each_member's_sign": {"agree": 6, "disagree": 0}, "on_each_pair's_order": {"agree": 15, "disagree": 0}, "mean_difference": 0.0783, "mean_absolute_difference_as_percent_of_the_mean_size": 5.3, "mean_absolute_difference_in_changes_between_members_as_percent_of_their_mean_size": 11.1}, "CCSD(T) against ωB97M-V": {"on_each_member's_sign": {"agree": 5, "disagree": 0}, "on_each_pair's_order": {"agree": 10, "disagree": 0}, "mean_difference": 0.01, "mean_absolute_difference_as_percent_of_the_mean_size": 2.7, "mean_absolute_difference_in_changes_between_members_as_percent_of_their_mean_size": 10.3}}}, {"quantity": "the threshold at 0 K of dissociative ionisation, in eV", "methods_and_checks": ["A threshold is the least energy that an electron has to bring for the parts at rest, with no barrier or resonance calculated, and a negative one means that the step gives out energy. Single points in PySCF, in a triple-zeta basis with diffuse functions (quadruple zeta for CCSD(T)), on ωB97X-D3(BJ) structures, with a shared spin–orbit shift and, unless the value is vertical, zero-point energy. A member may never have been made. Each ion has the lowest form that any start reached. Other isomers weren't searched for, and may lie lower. The check that follows covers only the members that are marked as within it. On 16 measured thresholds of dissociative ionisation (of halomethanes, three hydrides and three carbonyls), ωB97M-V is off by a mean of 0.25 eV (2.1%), which passes the limit of 3% that was set beforehand, as do its trends."], "members": [{"member": "e⁻ + ZnMe(NHtBu) → ZnMe⁺ + NHtBu + 2 e⁻", "ωB97M-V": 10.63, "PBE0-D3(BJ)": 10.51, "r²SCAN-D4": 10.62, "B2GP-PLYP-D3(BJ)": 10.62}, {"member": "e⁻ + AlMe(NHtBu) → AlMe⁺ + NHtBu + 2 e⁻", "ωB97M-V": 10.29, "PBE0-D3(BJ)": 10.39, "r²SCAN-D4": 10.4, "B2GP-PLYP-D3(BJ)": 10.43, "CCSD(T)": 10.55}, {"member": "e⁻ + GaMe(NHtBu) → GaMe⁺ + NHtBu + 2 e⁻", "ωB97M-V": 9.61, "PBE0-D3(BJ)": 9.58, "r²SCAN-D4": 9.64, "B2GP-PLYP-D3(BJ)": 9.71, "CCSD(T)": 9.8}, {"member": "e⁻ + InMe(NHtBu) → InMe⁺ + NHtBu + 2 e⁻", "ωB97M-V": 8.78, "PBE0-D3(BJ)": 8.64, "r²SCAN-D4": 8.64, "B2GP-PLYP-D3(BJ)": 8.71, "CCSD(T)": 8.82}, {"member": "e⁻ + SeMe(NHtBu) → SeMe⁺ + NHtBu + 2 e⁻", "ωB97M-V": 11.1, "PBE0-D3(BJ)": 11.04, "r²SCAN-D4": 10.92, "B2GP-PLYP-D3(BJ)": 11.08, "CCSD(T)": 11.19}, {"member": "e⁻ + TeMe(NHtBu) → TeMe⁺ + NHtBu + 2 e⁻", "ωB97M-V": 10.36, "PBE0-D3(BJ)": 10.3, "r²SCAN-D4": 10.15, "B2GP-PLYP-D3(BJ)": 10.33, "CCSD(T)": 10.4}], "agreement": {"margin": 0.05, "all methods": {"on_each_member's_sign": {"agree": 6, "disagree": 0}, "on_each_pair's_order": {"agree": 14, "disagree": 1}}, "PBE0-D3(BJ) against ωB97M-V": {"on_each_member's_sign": {"agree": 6, "disagree": 0}, "on_each_pair's_order": {"agree": 14, "disagree": 1}, "mean_difference": -0.0517, "mean_absolute_difference_as_percent_of_the_mean_size": 0.8, "mean_absolute_difference_in_changes_between_members_as_percent_of_their_mean_size": 10.0}, "r²SCAN-D4 against ωB97M-V": {"on_each_member's_sign": {"agree": 6, "disagree": 0}, "on_each_pair's_order": {"agree": 14, "disagree": 1}, "mean_difference": -0.0667, "mean_absolute_difference_as_percent_of_the_mean_size": 1.1, "mean_absolute_difference_in_changes_between_members_as_percent_of_their_mean_size": 16.0}, "B2GP-PLYP-D3(BJ) against ωB97M-V": {"on_each_member's_sign": {"agree": 6, "disagree": 0}, "on_each_pair's_order": {"agree": 14, "disagree": 1}, "mean_difference": 0.0183, "mean_absolute_difference_as_percent_of_the_mean_size": 0.6, "mean_absolute_difference_in_changes_between_members_as_percent_of_their_mean_size": 9.8}, "CCSD(T) against ωB97M-V": {"on_each_member's_sign": {"agree": 5, "disagree": 0}, "on_each_pair's_order": {"agree": 9, "disagree": 1}, "mean_difference": 0.124, "mean_absolute_difference_as_percent_of_the_mean_size": 1.2, "mean_absolute_difference_in_changes_between_members_as_percent_of_their_mean_size": 10.9}}}, {"quantity": "the threshold at 0 K of dissociative attachment, with the electron on what remains, in eV", "methods_and_checks": ["A threshold is the least energy that an electron has to bring for the parts at rest, with no barrier or resonance calculated, and a negative one means that the step gives out energy. Single points in PySCF, in a triple-zeta basis with diffuse functions (quadruple zeta for CCSD(T)), on ωB97X-D3(BJ) structures, with a shared spin–orbit shift and, unless the value is vertical, zero-point energy. A member may never have been made. Each ion has the lowest form that any start reached. Other isomers weren't searched for, and may lie lower. Thresholds of attachment aren't checked against measurements."], "members": [{"member": "e⁻ + ZnMe(NHtBu) → ZnMe⁻ + NHtBu", "ωB97M-V": 2.57, "PBE0-D3(BJ)": 2.46, "r²SCAN-D4": 2.45, "B2GP-PLYP-D3(BJ)": 2.62}, {"member": "e⁻ + InMe(NHtBu) → InMe⁻ + NHtBu", "ωB97M-V": 1.27, "PBE0-D3(BJ)": 1.13, "r²SCAN-D4": 1.08, "B2GP-PLYP-D3(BJ)": 1.28, "CCSD(T)": 1.25}, {"member": "e⁻ + SeMe(NHtBu) → SeMe⁻ + NHtBu", "ωB97M-V": 0.6, "PBE0-D3(BJ)": 0.6, "r²SCAN-D4": 0.45, "B2GP-PLYP-D3(BJ)": 0.62, "CCSD(T)": 0.61}, {"member": "e⁻ + TeMe(NHtBu) → TeMe⁻ + NHtBu", "ωB97M-V": 0.38, "PBE0-D3(BJ)": 0.37, "r²SCAN-D4": 0.23, "B2GP-PLYP-D3(BJ)": 0.43, "CCSD(T)": 0.4}], "agreement": {"margin": 0.05, "all methods": {"on_each_member's_sign": {"agree": 4, "disagree": 0}, "on_each_pair's_order": {"agree": 6, "disagree": 0}}, "PBE0-D3(BJ) against ωB97M-V": {"on_each_member's_sign": {"agree": 4, "disagree": 0}, "on_each_pair's_order": {"agree": 6, "disagree": 0}, "mean_difference": -0.065, "mean_absolute_difference_as_percent_of_the_mean_size": 5.4, "mean_absolute_difference_in_changes_between_members_as_percent_of_their_mean_size": 7.2}, "r²SCAN-D4 against ωB97M-V": {"on_each_member's_sign": {"agree": 4, "disagree": 0}, "on_each_pair's_order": {"agree": 6, "disagree": 0}, "mean_difference": -0.152, "mean_absolute_difference_as_percent_of_the_mean_size": 12.7, "mean_absolute_difference_in_changes_between_members_as_percent_of_their_mean_size": 2.9}, "B2GP-PLYP-D3(BJ) against ωB97M-V": {"on_each_member's_sign": {"agree": 4, "disagree": 0}, "on_each_pair's_order": {"agree": 6, "disagree": 0}, "mean_difference": 0.0325, "mean_absolute_difference_as_percent_of_the_mean_size": 2.7, "mean_absolute_difference_in_changes_between_members_as_percent_of_their_mean_size": 2.1}, "CCSD(T) against ωB97M-V": {"on_each_member's_sign": {"agree": 3, "disagree": 0}, "on_each_pair's_order": {"agree": 3, "disagree": 0}, "mean_difference": 0.00333, "mean_absolute_difference_as_percent_of_the_mean_size": 2.2, "mean_absolute_difference_in_changes_between_members_as_percent_of_their_mean_size": 4.5}}}]}